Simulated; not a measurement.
{"formula": "CaFeP", "space_group": "P4/nmm", "property": "Bader charges", "method": {"name": "r²SCAN+rVV10, with Bader's analysis of the density", "program": "our DFT code", "known_error": "In our tests on over 100 crystals, our DFT code's and VASP's mean charges of an element differed by 0.01 e in the median, and by about 0.3 e at most, in perchlorates, where our DFT code's match a calculation with all the electrons."}, "notes": ["A Bader charge is not an oxidation state: in a salt it's usually smaller, and in an alloy it also counts how the atoms share the space.", "Our own script averages the atoms' charges, and gives any maximum of the density on a bond between two like atoms of a non-metal or metalloid to those atoms.", "Electrons between the atoms, as in an electride, count as an atom's unless the density has a maximum there.", "The remaining notes are on the crystal's structure and ground state.", "r²SCAN puts the magnetic metals Cr, Fe and Co too low in energy beside many of their compounds, so one that has been made can seem unstable, most of all where that element is among its competing phases.", "In square sheets of Fe in tetrahedra, r²SCAN gives moments that are too large, and often a gap. Real crystals with such sheets are mostly metals, with smaller moments or, as in FeSe and LiFeAs, no magnetic order.", "r²SCAN+rVV10 can give a metal moments that are too large, or that the real one lacks, and can choose the wrong order."], "caution": "The crystal's structure or ground state is in some doubt; see the notes after the results.", "values": {"mean_charges_e": {"Ca": 1.31, "Fe": 0.38, "P": -1.69}, "mean_basin_volumes_Å3": {"Ca": 13.8, "Fe": 12.6, "P": 26.4}}, "structure": {"origin_choice": 2, "cell": {"a": 3.858, "c": 7.102}, "sites": [["Ca", "2c", 0.25, 0.25, 0.3353], ["Fe", "2a", 0.75, 0.25, 0], ["P", "2c", 0.25, 0.25, 0.784]], "relaxed_in": "r²SCAN+rVV10", "starting_structure": "a calculated one from the Alexandria database"}, "ground_state": {"method": "r²SCAN+rVV10", "program": "our DFT code", "energy_above_hull_meV_per_atom": 94, "magnetic_order": "ferromagnetic", "kind_of_order_is_decided_in_this_method": false}, "notes_on_the_results": {"notes": ["The remaining notes are on the crystal's structure and ground state.", "The crystal's relaxation moved far from the starting structure.", "The crystal's strongest bonds, judged by their lengths, formed layers before its relaxation, and now form a three-dimensional network.", "The magnetic order is undecided, since the lowest states are too close to rank with confidence."]}, "run_times": {"this_property": ["Our DFT code, r²SCAN+rVV10 single point with Bader charges (6 atoms, 810 k-points, spin-polarised): 49 s on 4 vCPUs (AMD EPYC)."]}}